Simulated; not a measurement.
{"formula": "Nb3Mn8Ga", "space_group": "R3m", "property": "orbital make-up of the electronic states", "method": {"name": "r²SCAN, with Löwdin's projections of the states", "program": "our DFT code", "known_error": "In our tests on 61 crystals, our DFT code and VASP agreed within 0.05 eV on a centre and 1 point on a share nine times in ten, but another choice of orbitals often changes a share by 10 to 60% of itself, and typically moves a centre by 0.1 eV, or by 0.3 for an early metal's d and 0.7 for a metal's p."}, "notes": ["Our DFT code projects the states on free atoms' orbitals, made orthogonal by Löwdin's method, and our own script averages over energy, so counts and shares are approximate.", "A shell's centre is the mean energy of the middle 80% of its filled states, over all its element's atoms, and its marks are the means around their 10% and 90% points. Its count includes its share of the bonds, so a formally empty shell has one too.", "Energies are from the Fermi level, and states are counted down to −12 eV, or −17 for Nb 4d, Ga 4s and Ga 4p. A shell may have gaps between its marks, so its centre is a mean and needn't be a level. Weight in a distant band can pull a mark far out, and the centre too.", "Densities of states are of both spins, and are converged to about 5%, except beside narrow peaks and in dips. Those at the Fermi level are averaged over about 0.1 eV, so beside a steep edge they take in its tail.", "The rest of the states lies in shells that aren't named, such as most elements' outer s, or in no orbital, as between the atoms. Most metals' empty p shells aren't projected on, so their neighbours' counts and shares take in part of that weight.", "The remaining notes are on the crystal's structure and ground state.", "r²SCAN can give a metal moments that are too large, or that the real one lacks, and can choose the wrong order."], "caution": "The crystal's structure or ground state is in some doubt; see the notes after the results.", "structure": {"cell": {"a": 5.006, "c": 23.681}, "sites": [["Nb", "3a", 0, 0, 0], ["Nb", "3a", 0, 0, 0.123], ["Nb", "3a", 0, 0, 0.4953], ["Mn", "3a", 0, 0, 0.3086], ["Mn", "3a", 0, 0, 0.809], ["Mn", "9b", 0.164, 0.836, 0.8933], ["Mn", "9b", 0.168, 0.832, 0.3921], ["Ga", "3a", 0, 0, 0.6204]], "relaxed_in": "r²SCAN", "starting_structure": "a calculated one from the Alexandria database"}, "values": {"filled_shells": {"Nb 4d": {"electrons_per_atom": 4.4, "centre_eV": -2.13, "lower_mark_eV": -4.5, "upper_mark_eV": -0.5}, "Mn 3d": {"electrons_per_atom": 5.7, "centre_eV": -2.73, "lower_mark_eV": -4.3, "upper_mark_eV": -0.8}, "Ga 4s": {"electrons_per_atom": 1.2, "centre_eV": -7.15, "lower_mark_eV": -8.6, "upper_mark_eV": -2.7}, "Ga 4p": {"electrons_per_atom": 2.7, "centre_eV": -3.39, "lower_mark_eV": -5.7, "upper_mark_eV": -0.9}}, "states_at_the_fermi_level_per_eV_per_atom": 0.72, "mean_states_per_eV_per_atom_in_ranges_from_the_fermi_level": {"−1.5 to 0 eV": 0.94, "−0.3 to 0 eV": 0.72, "0 to 0.3 eV": 0.76, "0 to 1.5 eV": 1.05}, "shares_at_the_fermi_level_percent": {"Mn 3d": 55, "Nb 4d": 28, "Ga 4p": 2, "the rest": 14}, "states_at_the_fermi_level_per_eV_per_atom_of_its_element": {"Nb 4d": 0.79, "Mn 3d": 0.6, "Ga 4s": 0.035, "Ga 4p": 0.2}}, "ground_state": {"method": "r²SCAN", "program": "our DFT code", "energy_above_hull_meV_per_atom": 95, "magnetic_order": "antiferromagnetic"}, "notes_on_the_results": {"notes": ["Within 1.5 eV of the Fermi level the density of states, per eV and atom and averaged over about 0.1 eV, is highest (1.27) at +1.35 eV. Within 1.5 eV of the Fermi level it is lowest (0.70) at +0.10 eV.", "The remaining notes are on the crystal's structure and ground state.", "Another structure of this formula, one built by analogy with a form of Nb₃Mn₈Al, in space group P3m1, lies 29 meV per atom below the crystal.", "In its magnetic order, a distortion strains the crystal by up to 1.6% and shifts atoms by up to 0.09 Å, which is averaged out in the structure that is given."]}, "run_times": {"this_property": ["Our DFT code, r²SCAN single point with density of states (24 atoms, 175 k-points, 936-point k-mesh for the density of states, spin-polarised): 18 min on 16 vCPUs (Intel Xeon)."]}}